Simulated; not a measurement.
{"formula": "Cu3Ag", "space_group": "P4/nmm", "property": "orbital make-up of the electronic states", "method": {"name": "r²SCAN, with Löwdin's projections of the states", "program": "our DFT code", "known_error": "In our tests on 61 crystals, our DFT code and VASP agreed within 0.05 eV on a centre and 1 point on a share nine times in ten, but another choice of orbitals often changes a share by 10 to 60% of itself, and typically moves a centre by 0.1 eV, or by 0.3 for an early metal's d and 0.7 for a metal's p."}, "notes": ["Our DFT code projects the states on free atoms' orbitals, made orthogonal by Löwdin's method, and our own script averages over energy, so counts and shares are approximate.", "A shell's centre is the mean energy of the middle 80% of its filled states, over all its element's atoms, and its marks are the means around their 10% and 90% points. Its count includes its share of the bonds, so a formally empty shell has one too.", "Energies are from the Fermi level, and states are counted down to −12 eV. A shell may have gaps between its marks, so its centre is a mean and needn't be a level. Weight in a distant band can pull a mark far out, and the centre too.", "Densities of states are of both spins, and are converged to about 5%, except beside narrow peaks and in dips. Those at the Fermi level are averaged over about 0.1 eV, so beside a steep edge they take in its tail."], "caution": "Some of these results are doubtful; see the notes after them.", "structure": {"origin_choice": 2, "cell": {"a": 2.746, "c": 13.712}, "sites": [["Cu", "2c", 0.25, 0.25, 0.0563], ["Cu", "2c", 0.25, 0.25, 0.2809], ["Cu", "2c", 0.25, 0.25, 0.8315], ["Ag", "2c", 0.25, 0.25, 0.5807]], "relaxed_in": "r²SCAN", "starting_structure": "a calculated one from the Open Quantum Materials Database"}, "values": {"filled_shells": {"Cu 3d": {"electrons_per_atom": 9.8, "centre_eV": -2.9, "lower_mark_eV": -4.5, "upper_mark_eV": -1.8}, "Ag 4d": {"electrons_per_atom": 9.9, "centre_eV": -5.06, "lower_mark_eV": -6.5, "upper_mark_eV": -3.3}}, "states_at_the_fermi_level_per_eV_per_atom": 0.29, "mean_states_per_eV_per_atom_in_ranges_from_the_fermi_level": {"−1.5 to 0 eV": 0.32, "−0.3 to 0 eV": 0.3, "0 to 0.3 eV": 0.28, "0 to 1.5 eV": 0.26}, "shares_at_the_fermi_level_percent": {"Cu 3d": 25, "Ag 4d": 4, "the rest": 71}, "states_at_the_fermi_level_per_eV_per_atom_of_its_element": {"Cu 3d": 0.098, "Ag 4d": 0.043}}, "ground_state": {"method": "r²SCAN", "program": "our DFT code", "energy_above_hull_meV_per_atom": 57, "magnetic_order": "none"}, "notes_on_the_results": {"notes": ["Within 1.5 eV of the Fermi level the density of states, per eV and atom and averaged over about 0.1 eV, is highest (0.77) at the lower end of that range. Within 1.5 eV of the Fermi level it is lowest (0.24) at +1.45 eV.", "The rest of the states lies in shells that aren't named, such as most elements' outer s, or in no orbital, as between the atoms. At the Fermi level it is so large that the named shells are a poor description. Most metals' empty p shells aren't projected on, so their neighbours' counts and shares take in part of that weight.", "The remaining notes are on the crystal's structure and ground state.", "Learned potentials relaxed some other structures of this formula and put them higher, and DFT didn't calculate them, so one may still be lower."]}, "run_times": {"this_property": ["Our DFT code, r²SCAN single point with density of states (8 atoms, 507 k-points, 2,880-point k-mesh for the density of states): 15 s on 16 vCPUs (AMD EPYC)."]}}